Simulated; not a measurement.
{"formula": "V5W4Fe", "space_group": "P4/mmm", "property": "relaxed structure and formation energy", "method": {"name": "r²SCAN", "program": "dft", "known_error": "On magnetic metals in our tests, it missed measured formation enthalpies by 0.08 eV per atom and volumes by 2% on average. Its competing phases and elements may have used any of our builds. Put on one zero, their energies agreed within 0.13 meV per atom in nine of ten, but about one magnetic run in fifty ended in another state."}, "notes": ["A learned potential took the relaxation's first steps, and DFT finished it. No distortion of lower symmetry was looked for, except any that an order of spins or orbitals brings, so the crystal may be unstable against one.", "The values with spin–orbit coupling rest on a further run, with no atom moved and the spins started along c. All the others leave it out.", "The hull is built from a list of measured and predicted phases of these elements, in the same method. Most of those were relaxed by a learned potential and then loosely by DFT, which in a few left the potential's cell as it was.", "In our tests the cohesive energies of 22 transition metals missed by 0.4 eV per atom on average, and a compound carries its elements' errors in proportion.", "The states at the Fermi level are averaged over about 0.1 eV.", "A label such as V1 counts that element's sites, in the structure's order.", "The formation energy is relative to bcc V, bcc W and ferromagnetic bcc Fe.", "Our list of phases has no other structure of this formula, so none was compared.", "r²SCAN puts the magnetic metals Cr, Fe and Co too low in energy beside many of their compounds, so one that has been made can seem unstable, most of all where that element is among its competing phases. In our tests, the formation energies of CoSb, Co₂P, Zr₂Co, HfCo₂, FeGe, FeSi and Cr₃Si lay about 0.1 to 0.2 eV per atom above measured ones, but those of Pt's alloys with Cr or Fe (CrPt₃, FePt, FePt₃ and Fe₃Pt) lay about as far below.", "r²SCAN can give a metal moments that are too large, or that the real one lacks, and can choose the wrong order."], "caution": "Some of these results are doubtful; see the notes after them.", "values": {"formation_energy_eV_per_atom": -0.071, "energy_above_hull_meV_per_atom": 21, "cohesive_energy_eV_per_atom": 6.06, "band_gap_eV": 0.0, "states_at_fermi_level_per_eV_per_atom": 0.55, "unenhanced_sommerfeld_coefficient_mJ_per_K2_per_mol_of_atoms": 1.3, "density_g_per_cm3": 12.31, "volume_Å3_per_atom": 14.11, "magnetic_order": "ferrimagnetic", "kind_of_order_is_decided_in_this_method": false, "net_moment_μB_per_formula_unit": 0.36, "formation_energy_with_spin_orbit_eV_per_atom": -0.063, "band_gap_with_spin_orbit_eV": 0.0, "states_at_fermi_level_with_spin_orbit_per_eV_per_atom": 0.56, "dimensions_of_bonding": 3, "is_polar": false, "nearest_neighbours_Å": {"V–Fe": 2.59, "V–W": 2.64}, "neighbours": {"V1": "8 W at 2.65 Å and 6 V (4 at 3.05 and 2 at 3.09 Å)", "V2": "8 W (4 at 2.65 and 4 at 2.66 Å) and 6 V (4 at 3.05, 1 at 3.06 and 1 at 3.09 Å)", "V3": "4 Fe at 2.59 Å, 4 W at 2.64 Å and 6 V (1 at 2.88, 4 at 3.05 and 1 at 3.06 Å)", "W1": "8 V (4 at 2.65 and 4 at 2.66 Å) and 6 W (4 at 3.05, 1 at 3.08 and 1 at 3.09 Å)", "W2": "8 V (4 at 2.64 and 4 at 2.65 Å), 1 Fe at 2.96 Å and 5 W (4 at 3.05 and 1 at 3.09 Å)", "Fe": "8 V at 2.59 Å, 2 W at 2.96 Å and 4 Fe at 3.05 Å"}, "lowest_mixture_of_other_formulas": [{"formula": "VW2", "space_group": "I4/mmm", "share_of_atoms": 0.6, "formation_energy_eV_per_atom": -0.096, "structure_is_from": "OQMD"}, {"formula": "V3Fe", "space_group": "P4/mmm", "share_of_atoms": 0.4, "formation_energy_eV_per_atom": -0.085, "structure_is_by_analogy": true}], "energy_above_that_mixture_meV_per_atom": 21}, "structure": {"cell": {"a": 3.048, "c": 15.18}, "sites": [["V", "1a", 0, 0, 0], ["V", "2g", 0, 0, 0.2037], ["V", "2g", 0, 0, 0.4052], ["W", "2h", 0.5, 0.5, 0.1015], ["W", "2h", 0.5, 0.5, 0.3047], ["Fe", "1d", 0.5, 0.5, 0.5]], "relaxed_in": "r²SCAN", "before_relaxation": {"source": "a calculated one from the Alexandria database", "space_group": "P4/mmm", "cell": {"a": 3.055, "c": 15.194}, "sites": [["V", "1a", 0, 0, 0], ["V", "2g", 0, 0, 0.2049], ["V", "2g", 0, 0, 0.4073], ["W", "2h", 0.5, 0.5, 0.1022], ["W", "2h", 0.5, 0.5, 0.3067], ["Fe", "1d", 0.5, 0.5, 0.5]]}}, "notes_on_the_results": {"notes": ["The magnetic order is undecided, since the lowest states are too close to rank with confidence."]}, "run_times": {"relaxation_and_ground_state": ["The learned potential PET-OMat, first guess at the structure, which DFT may not use (10 atoms): 10 s on 4 vCPUs (AMD EPYC).", "r²SCAN single point, 2 runs (10 atoms, spin-polarised): 21 s (64 k-points) and 1.7 min (288 k-points, light settings) on 4 vCPUs (AMD EPYC).", "r²SCAN relaxation (10 atoms, 288 k-points, spin-polarised, 5 steps): 13 s on 16 vCPUs (AMD EPYC).", "r²SCAN single point, 15 runs (10 atoms, light settings): from 9 s (324 k-points) to 29 s (324 k-points, spin-polarised) on 4 vCPUs (AMD EPYC), summing to 4.8 min.", "r²SCAN single point, 8 runs (spin-polarised): from 17 s (20 atoms, 162 k-points, light settings) to 43 s (20 atoms, 338 k-points) on 16 vCPUs (AMD EPYC), summing to 3.4 min.", "r²SCAN single point with band energies (10 atoms, 676 k-points, bands at 162 k-points, spin-polarised): 20 s on 16 vCPUs (AMD EPYC).", "r²SCAN single point with density of states (10 atoms, 162 k-points, 1,296-point k-mesh for the density of states, spin-polarised): 17 s on 16 vCPUs (AMD EPYC).", "r²SCAN+SOC single point with density of states (10 atoms, 162 k-points, 1,296-point k-mesh for the density of states): 48 s on 16 vCPUs (AMD EPYC).", "Together these used 1.8 vCPU-hours."]}}